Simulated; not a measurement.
{"material": "amorphous Y₂O₃", "defect": "interstitial B", "method": "These results are calculated by density functional theory, in the hybrid HSE06 unless a key names another functional. The film is modelled by 6 periodic cells, with no surface, which were chosen from 12 for a low energy and a wide gap. First the learned potential PET-MAD-S 1.6 quenched them from the melt at about 600 K/ps, with springs to keep hot anions from pairing. r²SCAN then aged each by keeping whichever of over 100 local disturbances lowered it, and r²SCAN+rVV10 relaxed it to zero stress. Plain r²SCAN then relaxed its atoms once more. Each site is a random hollow of a cell. The film only relaxes about the defect, and isn't melted or annealed with it, so an impurity that was there during growth may be bonded otherwise. The search can move the defect by a bond or more, and to another place at each charge. Our plane-wave PAW DFT code relaxed each charge at fixed volume and spin, first in r²SCAN (500 eV) from distorted starts and from the neighbouring charges' structures, and then in HSE06 (450 eV) from the best of those, at the k-point (¼, ¼, ¼), with Γ too for the band edges. Spin–orbit coupling and zero-point motion are left out. Charged cells have Kumagai and Oba's correction, and vertical levels that of Gake et al., both in our own code, with the film's dielectric constants from perturbation theory in r²SCAN, at Γ in one to three of its cells.", "known_error": "In our tests, mostly on vacancies, H and main-group guests in oxides and nitrides, a site's thermodynamic level in HSE06 moved by 0.05 eV in VASP at the same structures (root mean square), by 0.2 in a cell four times as large, and by 0.2 with 60% more starts, which moved a mean of six sites by 0.1. Most hardly moved, and a few by 1 eV or more. Those starts moved HSE06's vertical levels by 0.4 eV, and formation energies in both HSE06 and r²SCAN by 0.2, apart from two sites in Si₃N₄. Where we compared them, HSE06's gaps of such cells lay from about 1.5 eV under measured ones (SiO₂ and AlN) to about 1 over (Nb₂O₅), so whether a level near an edge is in a real film's gap isn't settled.", "check_against_measurements": "In HSE06, eleven vertical levels in amorphous oxides were 0.9 eV from measured absorption, photoemission and detrapping energies (root mean square), which misses our bar of 0.6, though an absorption also has the attraction that these leave out. The error in a change was 1.2 eV, against 2.1 for predicting none. HSE06's thermodynamic levels in two silicate glasses failed against redox potentials in melts: under 80% of pairs were in order, and changes were worse than predicting none. A melt compensates each charge and these cells don't, and the errors follow the defect's charge, by about 1 eV for each unit.", "definitions": "A level is the Fermi level at which two relaxed charges are equal in energy, whatever barrier lies between them. A vertical level keeps the atoms of its first charge, and has no attraction between electron and hole. Each method's edges are its own highest filled and lowest empty levels of the same cell with nothing added. They can be tail states, and they and the film's own traps can lie on the miscoordinated atoms that a fast quench leaves. U is the level at which a charge gains an electron less that at which it loses one. It is given only at sites where every carrier is on or beside the defect, and the spin on the B changes in both steps with no bond between anions made or broken, so its mean needn't be the difference of the mean levels. A carrier counts as spread if under about half of it lies in a sphere of 15 atoms' volume. So small a cell can't hold a shallow, hydrogen-like state. A state with no unpaired electron is spin-restricted. Each method has its own state of each charge, which is the lowest that it found, except that one with a spread carrier has to be 0.7 eV lower to count, and one with a carrier trapped elsewhere 0.5 eV. Charges that weren't tried can be lower, as the film itself can trap further carriers. A bond is any contact within 0.45 Å of the covalent radii's sum that no third atom bridges at over 80°. Formation energies have the Fermi level at the method's own valence edge, and exchange atoms with α-rhombohedral B. They leave out what the glass itself gained, where undoing the defect shows a gain. If the B held all the change, its formal valence would be the charge. An atom's spin or share is that in its Voronoi cell.", "charges_tried": ["+3", "+2", "+1"], "site": "5 of 6", "place_angstrom": [7.47, 1.96, 2.51], "the_host_cells_atoms_by_number_of_bonds_in_r2scan": {"O": {"3": 5, "4": 52, "5": 5, "6": 1}, "Y": {"5": 7, "6": 26, "7": 9}}, "structure_before_relaxing_made_from_the_r2scan_host": {"lattice_angstrom": [[11.606, -0.071, -0.115], [-0.07, 11.748, 0.019], [-0.113, 0.019, 11.492]], "positions_angstrom": {"O1": [10.02, 11.46, 0.29], "O2": [5.83, 6.68, 4.53], "O3": [5.12, 6.99, 0.14], "O4": [5.86, 2.16, 5.34], "O5": [7.75, 8.79, 0.05], "O6": [5.95, 8.96, 6.65], "O7": [10.16, 11.5, 8.87], "O8": [7.33, 9.49, 8.81], "O9": [3.07, 3.75, 8.38], "O10": [5.1, 6.6, 9.06], "O11": [9.35, 2.87, 2.49], "O12": [8.07, 8.99, 4.51], "O13": [7.64, 5.45, 11.16], "O14": [9.3, 3.18, 8.11], "O15": [1.24, 4.76, 2.59], "O16": [7.51, 0.63, 9.1], "O17": [7.93, 6.79, 2.24], "O18": [1.16, 11.25, 11.47], "O19": [6.03, 9.17, 2.44], "O20": [0.23, 3.73, 6.17], "O21": [3.71, 4.1, 11.32], "O22": [0.75, 6.33, 7.71], "O23": [4.55, 1.02, 8.85], "O24": [3.56, 6.6, 2.32], "O25": [1.36, 7.39, 4.32], "O26": [1.28, 2.33, 0.4], "O27": [5.48, 4.69, 6.63], "O28": [10.47, 6.17, 4.54], "O29": [8.05, 6.95, 6.63], "O30": [3.5, 7.1, 6.79], "O31": [1.9, 6.81, 10.3], "O32": [2.93, 2.12, 5.91], "O33": [4.46, 9.83, 8.83], "O34": [0.55, 2.98, 9.22], "O35": [1.55, 0.53, 8.9], "O36": [5.76, 4.65, 2.21], "O37": [11.71, 2.28, 3.41], "O38": [7.71, 11.38, 6.36], "O39": [3.32, 11.13, 2.91], "O40": [9.93, 2.49, 11.21], "O41": [8.01, 4.54, 4.17], "O42": [1.34, 8.44, 1.75], "O43": [7.36, 2.76, 0.34], "O44": [10.38, 8.77, 10.64], "O45": [3.64, 4.59, 4.29], "O46": [10.52, 8.72, 7.36], "O47": [6.99, 11.58, 0.38], "O48": [9.33, 1.84, 5.33], "O49": [1.23, 9.65, 5.9], "O50": [4.47, 11.13, 6.07], "O51": [4.02, 9.57, 11.51], "O52": [10.23, 5.37, 1.35], "O53": [5.89, 11.7, 3.49], "O54": [3.1, 2.28, 2.96], "O55": [11.45, 0.51, 6.31], "O56": [3.75, 8.88, 4.64], "O57": [10.14, 8.36, 1.98], "O58": [1.7, 9.36, 8.74], "O59": [6.21, 3.4, 9.33], "O60": [-1.37, 5.92, 9.82], "O61": [0.49, 11.15, 2.89], "O62": [3.98, 0.79, 0.1], "O63": [8.89, 11.62, 3.09], "Y64": [11.05, 4.48, 8.16], "Y65": [1.29, 2.04, 7.31], "Y66": [5.9, 6.76, 6.98], "Y67": [10.87, 0.44, 4.15], "Y68": [3.0, 7.7, 0.5], "Y69": [3.5, 4.34, 1.99], "Y70": [5.75, 9.66, 4.62], "Y71": [9.14, 1.1, 7.5], "Y72": [5.92, 11.11, 7.82], "Y73": [2.93, 10.94, 10.0], "Y74": [8.73, 1.19, 1.16], "Y75": [2.66, 2.59, 10.25], "Y76": [5.09, 10.95, 1.5], "Y77": [8.31, 9.07, 6.86], "Y78": [11.31, 3.44, 1.38], "Y79": [1.81, 3.44, 4.46], "Y80": [5.71, 8.55, 10.22], "Y81": [5.97, 1.46, 10.52], "Y82": [1.9, 9.57, 3.72], "Y83": [8.55, 10.51, 10.28], "Y84": [10.03, 3.69, 4.56], "Y85": [9.22, 7.06, 0.11], "Y86": [4.16, 0.9, 4.5], "Y87": [3.44, 6.72, 4.57], "Y88": [11.41, 0.99, 10.36], "Y89": [11.44, 9.84, 0.88], "Y90": [5.53, 5.09, 10.64], "Y91": [0.03, 6.72, 2.7], "Y92": [8.31, 6.74, 4.47], "Y93": [8.25, 9.46, 2.32], "Y94": [2.88, 5.96, 8.52], "Y95": [5.84, 4.29, 4.56], "Y96": [0.21, 10.6, 7.73], "Y97": [4.86, 2.85, 7.46], "Y98": [8.44, 3.7, 10.05], "Y99": [0.1, 7.53, 6.05], "Y100": [5.78, 7.0, 2.2], "Y101": [7.98, 4.49, 1.81], "Y102": [2.11, 0.73, 1.7], "Y103": [7.55, 0.89, 4.58], "Y104": [3.33, 9.3, 6.91], "Y105": [0.04, 7.68, 9.42], "B106": [7.47, 1.96, 2.51]}}, "gap_in_hse06_ev": 5.01, "gap_in_r2scan_ev": 3.98, "levels": [{"charges": "+3/+2", "above_valence_edge_in_hse06_ev": 4.0, "below_conduction_edge_in_hse06_ev": 1.01, "above_valence_edge_in_r2scan_ev": 3.16, "notes_on_hse06": ["Here a carrier lies mainly on the film's atoms beyond the defect's first neighbours at charge +2, in a trap that the film has anyway or that the defect made."]}, {"charges": "+2/+1", "above_valence_edge_in_hse06_ev": 4.22, "below_conduction_edge_in_hse06_ev": 0.79, "above_valence_edge_in_r2scan_ev": 3.3, "notes_on_hse06": ["Here a carrier lies mainly on the film's atoms beyond the defect's first neighbours at charge +2, in a trap that the film has anyway or that the defect made."]}], "vertical_levels": [{"from_charge": "+1", "to_charge": "+2", "above_valence_edge_in_hse06_ev": 1.33, "below_conduction_edge_in_hse06_ev": 3.68}], "states_in_hse06": [{"charge": "+3", "unpaired_electrons": 0, "lowest_of_the_charges_tried_at_fermi_levels": "below 4.00 eV", "formation_energy_in_r2scan_ev": -7.65, "correction_included_in_hse06_ev": 1.02, "bonds_of_the_added_B": "O at 1.37, O at 1.37, O at 1.38 Å", "unpaired_electrons_tried_in_either_method": [0], "starts": {"HSE06": 1, "r²SCAN": 14}, "largest_force_ev_per_angstrom": 0.024, "relaxed_positions_of_atoms_that_moved_over_0.15_angstrom": {"O3": [5.12, 6.82, 0.07], "O7": [10.2, 11.38, 8.96], "O9": [4.17, 4.09, 9.16], "O10": [5.3, 6.76, 8.98], "O11": [9.54, 2.92, 2.6], "O13": [7.78, 5.32, 11.22], "O14": [10.3, 2.66, 8.53], "O20": [0.19, 3.65, 5.97], "O21": [4.7, 3.47, 11.75], "O22": [0.84, 6.44, 7.62], "O23": [4.67, 1.25, 8.87], "O26": [1.41, 2.48, 0.22], "O32": [2.61, 1.9, 5.75], "O34": [1.64, 3.7, 8.57], "O35": [1.59, 0.82, 9.08], "O36": [5.81, 4.36, 2.19], "O37": [12.03, 1.99, 3.06], "O40": [9.85, 2.5, 11.38], "O43": [6.98, 2.69, 0.97], "O44": [10.42, 8.63, 10.69], "O48": [9.24, 1.96, 5.48], "O54": [3.24, 2.33, 2.88], "O55": [11.28, 0.38, 6.33], "O58": [1.59, 9.4, 8.91], "O59": [6.91, 3.36, 9.32], "O60": [-1.27, 5.69, 9.58], "O61": [0.42, 11.01, 2.96], "O62": [4.08, 0.67, 0.0], "Y64": [11.41, 4.51, 7.91], "Y65": [1.14, 1.93, 7.23], "Y71": [9.24, 0.98, 7.56], "Y73": [2.84, 10.88, 10.13], "Y74": [8.77, 1.16, 1.31], "Y75": [2.94, 2.47, 10.09], "Y85": [9.16, 7.17, 0.21], "Y90": [5.74, 5.14, 10.32], "Y94": [2.92, 5.8, 8.49], "Y97": [5.46, 2.95, 7.69], "Y98": [8.98, 3.93, 9.96], "Y101": [8.25, 4.58, 1.87], "Y102": [1.99, 0.82, 1.81], "B106": [5.85, 3.43, 1.16]}}, {"charge": "+2", "unpaired_electrons": 1, "carriers": "some trapped elsewhere in the film", "lowest_of_the_charges_tried_at_fermi_levels": "above 4.00 eV and below 4.22 eV", "formation_energy_in_r2scan_ev": -4.49, "correction_included_in_hse06_ev": 0.7, "bonds_of_the_added_B": "O at 1.36, O at 1.37, O at 1.38 Å", "atoms_with_most_spin": [{"atom": "Y84", "spin": 0.18, "from_the_added_atom_angstrom": 5.4, "bonds": "O at 2.13, O at 2.17, O at 2.25, O at 2.29, O at 2.48 Å"}, {"atom": "Y64", "spin": 0.18, "from_the_added_atom_angstrom": 7.5, "bonds": "O at 2.17, O at 2.18, O at 2.19, O at 2.26, O at 2.31 Å"}, {"atom": "Y98", "spin": 0.1, "from_the_added_atom_angstrom": 4.3, "bonds": "O at 2.19, O at 2.22, O at 2.22, O at 2.22, O at 2.50 Å"}], "other_minima": [{"uncorrected_energy_over_this_in_hse06_ev": 0.75, "unpaired_electrons": 1, "carriers": "on or beside the defect"}], "unpaired_electrons_tried_in_either_method": [1], "starts": {"HSE06": 3, "r²SCAN": 25}, "largest_force_ev_per_angstrom": 0.046, "relaxed_positions_of_atoms_that_moved_over_0.15_angstrom": {"O3": [5.13, 6.83, 0.09], "O7": [10.19, 11.34, 8.95], "O9": [4.21, 4.09, 9.18], "O10": [5.39, 6.77, 8.99], "O11": [9.56, 2.93, 2.65], "O13": [7.82, 5.31, 11.21], "O14": [10.58, 2.48, 8.65], "O20": [0.21, 3.6, 5.94], "O21": [4.71, 3.46, 11.77], "O23": [4.72, 1.29, 8.83], "O26": [1.42, 2.48, 0.19], "O31": [2.01, 6.65, 10.25], "O32": [2.54, 1.81, 5.67], "O34": [1.71, 3.7, 8.5], "O35": [1.65, 0.8, 9.07], "O36": [5.81, 4.39, 2.19], "O37": [12.07, 1.95, 2.98], "O40": [9.82, 2.53, 11.39], "O43": [6.97, 2.67, 1.03], "O44": [10.47, 8.59, 10.69], "O54": [3.27, 2.32, 2.86], "O55": [11.3, 0.35, 6.34], "O58": [1.6, 9.37, 8.91], "O59": [6.89, 3.35, 9.44], "O60": [-1.21, 5.66, 9.62], "O61": [0.42, 11.0, 2.96], "O62": [4.11, 0.66, -0.04], "Y64": [11.37, 4.46, 7.9], "Y65": [1.15, 1.9, 7.24], "Y71": [9.3, 1.01, 7.54], "Y73": [2.83, 10.86, 10.14], "Y74": [8.78, 1.17, 1.32], "Y75": [2.96, 2.46, 10.06], "Y79": [1.78, 3.33, 4.36], "Y84": [9.85, 3.79, 4.76], "Y85": [9.18, 7.16, 0.21], "Y90": [5.75, 5.15, 10.35], "Y94": [2.92, 5.74, 8.45], "Y96": [0.14, 10.45, 7.75], "Y97": [5.58, 2.98, 7.71], "Y98": [8.98, 3.92, 9.92], "Y101": [8.27, 4.57, 1.88], "Y102": [1.99, 0.82, 1.79], "Y105": [0.13, 7.55, 9.44], "B106": [5.85, 3.43, 1.19]}}, {"charge": "+1", "unpaired_electrons": 0, "carriers": "on or beside the defect", "lowest_of_the_charges_tried_at_fermi_levels": "above 4.22 eV", "formation_energy_in_r2scan_ev": -1.19, "correction_included_in_hse06_ev": 0.15, "bonds_of_the_added_B": "O at 1.38, O at 1.44 Å", "other_minima": [{"uncorrected_energy_over_this_in_hse06_ev": 0.23, "unpaired_electrons": 0}], "unpaired_electrons_tried_in_either_method": [0, 2], "starts": {"HSE06": 2, "r²SCAN": 31}, "largest_force_ev_per_angstrom": 0.031, "relaxed_positions_of_atoms_that_moved_over_0.15_angstrom": {"O4": [5.82, 2.08, 5.51], "O23": [4.5, 1.16, 8.89], "O36": [5.84, 4.4, 2.11], "O40": [9.73, 2.57, 11.21], "O43": [6.92, 2.75, 0.89], "O59": [6.43, 3.43, 9.51], "O60": [-1.42, 5.81, 9.72], "Y64": [11.18, 4.44, 8.07], "Y98": [8.64, 3.98, 9.89], "Y101": [8.27, 4.66, 1.86], "B106": [6.23, 3.02, 2.06]}}]}